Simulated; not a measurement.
{"formula": "FeSc2NpO8", "space_group": "Cmmm", "property": "relaxed structure and formation energy", "method": {"name": "r²SCAN+U (U = 2.5 eV on Fe)", "program": "dft", "known_error": "On oxides and halides with a U in our tests, it missed measured formation enthalpies by 0.03 eV per atom and volumes by 1% on average."}, "notes": ["A learned potential took the relaxation's first steps, and DFT finished it. No distortion of lower symmetry was looked for, except any that an order of spins or orbitals brings, so the crystal may be unstable against one.", "The values with spin–orbit coupling rest on a further run, with no atom moved and the spins started along c. All the others leave it out. With Pa to Cm we haven't tested the coupling's effect on the formation energy against measurement, and it can differ much between functionals and between programs.", "The hull is built from a list of measured and predicted phases of these elements, in the same method. Most of those were relaxed by a learned potential and then loosely by DFT, which in a few left the potential's cell as it was.", "The energies of the metals with a U, and of O₂, F₂ and Cl₂, each have a shift that is fitted to measured formation enthalpies.", "A label such as O1 counts that element's sites, in the structure's order.", "Our list of phases has no other structure of this formula, so none was compared.", "Neptunium has no stable isotope, so this crystal is radioactive.", "Its gap is called direct or indirect in the zone of the magnetic cell, which is twice as large as the crystal's primitive cell and folds its bands.", "In our tests on oxides, the gap in r²SCAN with a U missed measured ones by 0.5 eV on average, and was about as often too wide as too narrow.", "With spin–orbit coupling a gap in r²SCAN+U is usually too narrow, so it needn't be nearer the real one than the gap without.", "r²SCAN+U can choose the wrong magnetic order, or give one to a crystal that really has none."], "values": {"formation_energy_eV_per_atom": -2.966, "energy_above_hull_meV_per_atom": 89, "band_gap_eV": 0.92, "gap_is_direct": false, "least_direct_gap_eV": 0.97, "density_g_per_cm3": 5.8, "volume_Å3_per_atom": 12.19, "magnetic_order": "antiferromagnetic", "kind_of_order_is_decided_in_this_method": true, "net_moment_μB_per_formula_unit": 0.0, "formation_energy_with_spin_orbit_eV_per_atom": -3.002, "band_gap_with_spin_orbit_eV": 0.76, "dimensions_of_bonding": 3, "is_polar": false, "nearest_neighbours_Å": {"Fe–O": 1.95, "Np–O": 1.98, "Sc–O": 2.02}, "neighbours": {"Fe": "6 O (2 at 1.95 and 4 at 2.11 Å) [FeO₆ octahedron, angles 76 to 104°]", "Sc": "6 O (2 at 2.02, 2 at 2.14 and 2 at 2.18 Å) [ScO₆ octahedron, angles 75 to 100°]", "Np": "6 O (2 at 1.98 and 4 at 2.03 Å) [NpO₆ octahedron, angles 79 to 101°]", "O1": "1 Fe at 1.95 Å and 2 Sc at 2.02 Å", "O2": "1 Np at 1.98 Å and 2 Sc at 2.18 Å", "O3": "1 Np at 2.03 Å, 1 Fe at 2.11 Å and 1 Sc at 2.14 Å"}, "shortest_distances_of_other_pairs_Å": {"Sc–Sc": 2.98, "Fe–Np": 3.22, "Fe–Sc": 3.63, "Sc–Np": 3.73}, "lowest_mixture_of_other_formulas": [{"formula": "Sc2NpO6", "space_group": "P4_2/mnm", "share_of_atoms": 0.75, "formation_energy_eV_per_atom": -3.601, "structure_is_from": "Alexandria"}, {"formula": "Fe2O3", "space_group": "R-3c", "share_of_atoms": 0.208, "formation_energy_eV_per_atom": -1.703, "structure_is_from": "the Materials Project"}, {"formula": "O2", "share_of_atoms": 0.042}], "energy_above_that_mixture_meV_per_atom": 89}, "structure": {"cell": {"a": 6.608, "b": 6.865, "c": 6.446}, "sites": [["Fe", "2a", 0, 0, 0], ["Sc", "4l", 0, 0.5, 0.2315], ["Np", "2d", 0, 0, 0.5], ["O", "4g", 0.2948, 0, 0], ["O", "4h", 0.2998, 0, 0.5], ["O", "8n", 0, 0.1887, 0.2578]], "relaxed_in": "r²SCAN+U (U = 2.5 eV on Fe)", "before_relaxation": {"source": "a calculated one from the Alexandria database", "space_group": "Cmmm", "cell": {"a": 6.684, "b": 6.947, "c": 6.478}, "sites": [["Fe", "2a", 0, 0, 0], ["Sc", "4l", 0, 0.5, 0.2314], ["Np", "2d", 0, 0, 0.5], ["O", "4g", 0.296, 0, 0], ["O", "4h", 0.2991, 0, 0.5], ["O", "8n", 0, 0.1884, 0.2575]]}}, "notes_on_the_results": {"notes": ["Through its 6 O, Fe shares edges with 2 Np, and corners with 8 Sc. Through its 6 O, Sc shares edges with 2 Sc, and corners with 4 Fe and 4 Np. Through its 6 O, Np shares edges with 2 Fe, and corners with 8 Sc.", "The formation energy is relative to Fe's fitted energy, hcp Sc (ferromagnetic in r²SCAN, unlike the real metal; the moments lower that metal by about 40 meV per Sc atom), α-Np and O₂'s fitted energy.", "Occupations of the d shells' natural orbitals, out of 1 for each spin, with U = 2.5 eV on Fe: Fe, majority 1.00 × 2, 0.99 × 2, 0.98 and minority 0.26, 0.24, 0.12, 0.09, 0.06."]}, "run_times": {"relaxation_and_ground_state": ["The learned potential PET-OMat, first guess at the structure, which DFT may not use (12 atoms): 14 s on 4 vCPUs (AMD EPYC).", "r²SCAN+U single point, 8 runs (12 atoms): from 36 s (144 k-points, light settings) to 85 s (256 k-points, spin-polarised) on 4 vCPUs (Intel Xeon), summing to 6.8 min.", "r²SCAN+U single point, 7 runs (spin-polarised): from 11 s (24 atoms, 72 k-points, light settings) to 41 s (24 atoms, 128 k-points) on 16 vCPUs, summing to 2.4 min.", "r²SCAN+U relaxation, 2 runs (12 atoms, 144 k-points, spin-polarised): 66 s (7 steps) and 1.7 min (9 steps) on 16 vCPUs (Intel Xeon).", "r²SCAN+U search for the lowest filling of the orbitals (12 atoms, 3×3×3 k-mesh, spin-polarised, light settings): 20 s on 4 vCPUs (Intel Xeon).", "r²SCAN+U single point with band energies, 3 runs (24 atoms, spin-polarised): from 15 s (128 k-points, bands at 10 k-points) to 66 s (128 k-points, bands at 120 k-points) on 16 vCPUs, summing to 1.8 min.", "r²SCAN+U+SOC single point with band energies, 2 runs (24 atoms, 40 k-points): 1.9 min (bands at 13 k-points) and 27 min (with a search for the band edges over many further k-points) on 16 vCPUs.", "Together these used 10 vCPU-hours."]}}